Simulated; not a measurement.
{"formula": "LiLa4AuO8", "space_group": "Cmmm", "property": "elastic stiffness", "method": {"name": "r²SCAN, from the stresses under strains of about 1% with the atoms relaxed, at 0 K", "program": "dft", "known_error": "In our tests of r²SCAN on semiconductors and insulators without moments, the bulk modulus was typically 6% from the measured one (167 crystals), and the shear modulus 4%, mostly too high (57)."}, "notes": ["The constants are the independent ones, in Voigt's notation, with x along a and y in the plane of a and b.", "The first three moduli are a polycrystal's, as Hill's means of Reuss's and Voigt's bounds, and they give the sound speeds and the Debye temperature. The hydrostatic bulk modulus is a single crystal's, in the limit of zero pressure. The minimum conductivity is Cahill's estimate of what vibrations alone would carry in the same solid fully disordered, at high temperature, and isn't the crystal's.", "An elastically stable crystal can still have unstable vibrations.", "The values leave out spin–orbit coupling.", "The remaining notes are on the crystal's structure and ground state.", "In our tests on compounds of Rh, Ir, Pd, Pt or Au with oxygen or a halogen, the gap in r²SCAN was typically 30 to 50% narrower than HSE06's, which may itself be too wide."], "structure": {"cell": {"a": 5.753, "b": 12.485, "c": 5.753}, "sites": [["Li", "2a", 0, 0, 0], ["La", "4i", 0, 0.351, 0], ["La", "4j", 0, 0.1496, 0.5], ["Au", "2c", 0.5, 0, 0.5], ["O", "8m", 0.25, 0.25, 0.2493], ["O", "8o", 0.2525, 0, 0.2526]], "relaxed_in": "r²SCAN", "starting_structure": "a measured one from the Crystallography Open Database"}, "values": {"bulk_modulus_GPa": 124, "shear_modulus_GPa": 56.2, "young_modulus_GPa": 146, "poisson_ratio": 0.3, "elastically_stable": true, "elastic_constants_GPa": {"C11": 271, "C12": 62.4, "C13": 62.4, "C22": 209, "C23": 62.6, "C33": 270, "C44": 39.6, "C55": 39.2, "C66": 39.6}, "density_g_per_cm3": 7.13, "hydrostatic_bulk_modulus_GPa": 123, "bulk_modulus_bounds_GPa": [123, 125], "shear_modulus_bounds_GPa": [51.2, 61.2], "universal_anisotropy_index": 0.99, "bulk_over_shear_modulus": 2.21, "young_moduli_along_x_y_z_GPa": [244, 185, 244], "linear_compressibilities_along_x_y_z_per_TPa": [2.37, 3.37, 2.37], "longitudinal_sound_speed_km_per_s": 5.28, "transverse_sound_speed_km_per_s": 2.81, "mean_sound_speed_km_per_s": 3.14, "debye_temperature_K": 381, "minimum_lattice_thermal_conductivity_W_per_m_K": 1.0}, "ground_state": {"method": "r²SCAN", "program": "dft", "energy_above_hull_meV_per_atom": 0, "magnetic_order": "none"}, "run_times": {"this_property": ["r²SCAN relaxation in a fixed cell for the elastic constants, 6 runs (14 atoms, 96 k-points): from 12 s (5 steps) to 23 s (4 steps) on 16 vCPUs, summing to 88 s."]}}